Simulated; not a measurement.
{"formula": "K2FeCl5·H2O", "space_group": "Pnma", "property": "refractive index and optical absorption", "method": {"name": "r²SCAN+U by independent particles, moved to HSE06's gap, without excitons, local fields, phonons or spin–orbit coupling", "program": "dft", "known_error": "We have no test on magnets, and in our tests on 54 other crystals with direct gaps over 1.2 eV, it missed the refractive index measured below the gap by 3% on average."}, "notes": ["In a magnet one shift for all transitions is crude, and those within an ion's own shell, which colour many such crystals, are missing.", "The onsets share the error of HSE06's gap. In our tests on 44 magnetic insulators of 3d metals, HSE06 missed the measured gap, mostly an edge of absorption, by 0.7 eV on average, and was usually too wide.", "Coordinates of k are in the reciprocal axes of the conventional cell.", "The remaining notes are on the crystal's structure and ground state.", "In our tests on five chlorides and bromides, the gap in r²SCAN with a U was up to 1.5 eV too narrow.", "r²SCAN+U can choose the wrong magnetic order, or give one to a crystal that really has none."], "values": {"refractive_index_at_long_wavelengths": 1.74, "electronic_permittivity": 3.01, "refractive_index_at_589_nm": 1.8, "refractive_index_at_589_nm_by_polarisation": {"along a": 1.76, "along b": 1.83, "along c": 1.8}, "birefringence_at_long_wavelengths": 0.058, "birefringence_at_589_nm": 0.071, "abbe_number": 14, "onset_of_direct_absorption_at_1_per_μm_eV": 3.36, "onset_above_band_gap_eV": 0.16, "onset_of_direct_absorption_at_10_per_μm_eV": 3.66, "direct_absorption_at_589_nm_per_μm": 0, "efficiency_of_an_ideal_solar_cell_0.5_μm_thick_by_direct_absorption_percent": 1.9}, "measured": ["Measured: refractive index 1.75 (erythrosiderite, at 589 nm).", "Measured: refractive index 1.75 (erythrosiderite, at 589 nm, single tabulated value)."], "structure": {"cell": {"a": 13.613, "b": 9.428, "c": 7.325}, "sites": [["K", "8d", 0.1497, 0.0022, 0.1304], ["Fe", "4c", 0.3906, 0.25, 0.1947], ["O", "4c", 0.0167, 0.25, 0.4608], ["H", "8d", 0.0371, 0.1664, 0.5301], ["Cl", "4c", 0.2495, 0.25, 0.3797], ["Cl", "4c", 0.2923, 0.25, 0.9232], ["Cl", "4c", 0.4924, 0.25, 0.4654], ["Cl", "8d", 0.1008, 0.4973, 0.6912]], "relaxed_in": "r²SCAN+U (U = 2.5 eV on Fe)", "starting_structure": "a measured one from the Crystallography Open Database"}, "ground_state": {"method": "r²SCAN+U", "program": "dft", "energy_above_hull_meV_per_atom": 0, "magnetic_order": "antiferromagnetic"}, "notes_on_the_results": {"notes": ["Every transition is moved up by 0.79 eV, which makes the least direct gap 3.20 eV, as in HSE06. That is also its band gap.", "The transition across r²SCAN+U's least direct gap, at the zone-boundary point k = (0, 0.5, 0), is forbidden or nearly so: its Kane energy 2|p|²/m is under 0.01 eV. The first transition at that point whose mean Kane energy is 1 eV or more lies 2.61 eV higher.", "Some polarisation reaches 1 per μm at 3.30 eV, and at 3.50 eV all of them do, a spread of 0.20 eV. By axis, it is first reached at 3.50 eV along a, 3.30 eV along b and 3.49 eV along c. In between, the strongest absorption falls back to 2.0 per μm, at 3.44 eV.", "Up to 10 eV, the mean ε₂, smoothed by 0.1 eV, has peaks of 3.2 at 3.9 eV and 1.8 at 5.8 eV."]}, "run_times": {"this_property": ["HSE06 single point with band energies (44 atoms, 8 k-points, bands at 4 k-points, spin-polarised): 76 s on 32 vCPUs (AMD EPYC).", "r²SCAN+U single point with independent-particle optics (44 atoms, 48 k-points, 24-point k-mesh for the optics, 351 bands, k·p interpolation between the k-points, spin-polarised): 3.9 min on 16 vCPUs (AMD EPYC).", "r²SCAN+U single point with independent-particle optics (44 atoms, 48 k-points, 1 k-point for the optics, 91 empty bands, spin-polarised): 3.1 min on 16 vCPUs (AMD EPYC).", "Together these used 2.5 vCPU-hours."]}}